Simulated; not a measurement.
{"material": "amorphous Ga₀.₈Zr₀.₂O₁.₆ on SiGe₃", "family": "amorphous insulators on silicon, germanium and other cubic channels", "design": {"channel": "SiGe3", "host": "Ga", "guest": "Zr", "share": 0.2, "nitrogen": 0}, "what": "one periodic stack of amorphous Ga₀.₈Zr₀.₂O₁.₆ and SiGe₃(001), with two interfaces", "formula": "Ga44Zr11Ge64O104Si24", "method": "A stack is periodic, with two abrupt interfaces on SiGe₃(001), and has no native oxide, interlayer, hydrogen or fixed charge. The insulator has just enough extra anions to take the electrons of the faces' cut bonds. The channel is an unstrained, ordered cell of eight atoms, and not a random alloy. The insulator was melted and quenched between the faces by the learned potential PET-MAD, with every mass set to 25 u, under restraints that keep the channel whole, its back bonds free of anions, the anions apart and the film unpolarised. Then r²SCAN relaxed it for up to about eight steps at one k-point, with the channel's inner planes held, and lined up the two sides by the potentials at their atoms. The insulator's edges are medians over 6 cells of the glass alone, which PET-MAD quenched and r²SCAN relaxed. They are from PBE0 with 1/ε∞ of exact exchange, in one snapshot of PET-MAD's zero-point and 300 K vibrations. The channel's edges are HSE06's at r²SCAN's lattice, with the valence edge raised as spin–orbit coupling raises r²SCAN's. The code is our DFT code, but for the channel's lattice and spin–orbit shift and the glass's ε∞, which are VASP's.", "check_against_measurements": {"summary": "This method failed its check, against internal photoemission from one group on 12 channels and photoemission from seven groups on silicon. Between channels, a change in the insulator's conduction edge over the channel's valence edge was 0.68 eV off (root mean square), where 0.5 was allowed and predicting no change gives 0.70. A change of insulator was 0.69 eV off for electrons, against 0.64, and 0.87 for holes, against 0.92. Without silica, both were about twice as far off as predicting no change. Against internal photoemission, the conduction edges of insulators other than silica lay 0.5 eV too low on silicon, on average, and 0.5 eV too high on germanium. Barriers for holes were 0.7 eV too high on average, and Al₂O₃'s and HfO₂'s on silicon 0.9 to 2.3 eV too high. Nine of the alloy channels weren't compared, SiGe among them. The channel's gap, which the barrier for electrons subtracts, is unchecked, as are the density, the permittivity and the bonds.", "properties": {}}, "caveats": ["The potential feels no long-range field, and it sets where the ions near the interface end up, and so the interface's dipole. Melting eight pairs again in r²SCAN moved their mean barriers by up to 0.7 eV, and the standard errors leave that out.", "A stack has a gap if r²SCAN gives it over 0.3 eV at its one k-point. The others are averaged in, and the mean is unsound if they are the majority.", "By our own rule, a cell is partly crystallised if its cations' strongest Bragg peak is over half a perfect crystal's. Glassy ones have 0.15 to 0.4 of it, and some lie between.", "The hybrid's gaps of these glasses can miss those of real films by about 2 eV either way. Silica's is 9.9 eV against a measured 8.9 (Afanas'ev and Stesmans, 2000)."], "this_stack": {"electron_barrier_ev": 0.1, "hole_barrier_ev": 4.209, "r2scan_gap_at_one_k_point_ev": 0.508}, "mean_of_all_stacks": {"electron_barrier_ev": 0.645, "hole_barrier_ev": 3.663, "percent_with_a_gap": 90.0}, "partly_crystallised": false, "strongest_bragg_peak_of_the_cations": 0.173, "mean_atom_of_the_channel_faces": {"bonds_to_insulator_anions": 2.0, "bonds_to_insulator_cations": 0.062, "bonds_along_the_face": 0.0, "share_with_under_four_bonds": 0.062}, "largest_force_left_ev_angstrom": 0.106, "quench_ps": 13.8, "structure_from_learned_potential": {"lattice_angstrom": [[11.229, 0.0, 0.0], [0.0, 11.229, 0.0], [0.0, 0.0, 34.529]], "sites_fractional": [["Ge", 0.0341, 0.9904, 0.4111], ["Ge", 0.3025, 0.3106, 0.407], ["Ge", 0.9831, 0.4654, 0.4106], ["Ge", 0.2679, 0.7666, 0.4006], ["Ge", 0.4566, 0.0011, 0.4134], ["Ge", 0.7622, 0.2629, 0.3998], ["Ge", 0.5146, 0.5145, 0.3948], ["Ge", 0.7081, 0.7335, 0.4111], ["Ge", 0.3711, 0.1396, 0.3662], ["Ge", 0.3729, 0.6291, 0.3596], ["Ge", 0.8838, 0.1099, 0.3689], ["Ge", 0.8702, 0.6249, 0.3726], ["Si", 0.1344, 0.382, 0.3674], ["Si", 0.1332, 0.8793, 0.3615], ["Si", 0.6362, 0.381, 0.3591], ["Si", 0.6171, 0.8893, 0.3709], ["Si", 0.2532, 0.0074, 0.3248], ["Si", 0.2468, 0.5, 0.3243], ["Si", 0.7497, 0.996, 0.3281], ["Si", 0.7593, 0.5076, 0.3246], ["Ge", 0.0067, 0.2482, 0.3283], ["Ge", 0.9985, 0.7485, 0.3279], ["Ge", 0.5045, 0.2514, 0.3246], ["Ge", 0.5059, 0.7617, 0.3257], ["Ge", 0.1264, 0.1236, 0.2846], ["Ge", 0.3736, 0.3764, 0.2846], ["Ge", 0.1264, 0.6236, 0.2846], ["Ge", 0.3736, 0.8764, 0.2846], ["Ge", 0.6264, 0.1236, 0.2846], ["Ge", 0.8736, 0.3764, 0.2846], ["Ge", 0.6264, 0.6236, 0.2846], ["Ge", 0.8736, 0.8764, 0.2846], ["Ge", 0.0014, 0.9986, 0.243], ["Ge", 0.2486, 0.2514, 0.243], ["Ge", 0.0014, 0.4986, 0.243], ["Ge", 0.2486, 0.7514, 0.243], ["Ge", 0.5014, 0.9986, 0.243], ["Ge", 0.7486, 0.2514, 0.243], ["Ge", 0.5014, 0.4986, 0.243], ["Ge", 0.7486, 0.7514, 0.243], ["Ge", 0.3736, 0.1236, 0.2024], ["Ge", 0.3736, 0.6236, 0.2024], ["Ge", 0.8736, 0.1236, 0.2024], ["Ge", 0.8736, 0.6236, 0.2024], ["Si", 0.1264, 0.3764, 0.2023], ["Si", 0.1264, 0.8764, 0.2023], ["Si", 0.6264, 0.3764, 0.2023], ["Si", 0.6264, 0.8764, 0.2023], ["Si", 0.2486, 0.9986, 0.1626], ["Si", 0.2486, 0.4986, 0.1626], ["Si", 0.7486, 0.9986, 0.1626], ["Si", 0.7486, 0.4986, 0.1626], ["Ge", 0.0014, 0.2514, 0.1626], ["Ge", 0.0014, 0.7514, 0.1626], ["Ge", 0.5014, 0.2514, 0.1626], ["Ge", 0.5014, 0.7514, 0.1626], ["Ge", 0.1264, 0.1236, 0.122], ["Ge", 0.3736, 0.3764, 0.122], ["Ge", 0.1264, 0.6236, 0.122], ["Ge", 0.3736, 0.8764, 0.122], ["Ge", 0.6264, 0.1236, 0.122], ["Ge", 0.8736, 0.3764, 0.122], ["Ge", 0.6264, 0.6236, 0.122], ["Ge", 0.8736, 0.8764, 0.122], ["Ge", 0.0099, 0.9913, 0.0754], ["Ge", 0.2506, 0.2523, 0.0793], ["Ge", 0.0062, 0.4956, 0.0781], ["Ge", 0.2525, 0.7485, 0.08], ["Ge", 0.5014, 0.0018, 0.0817], ["Ge", 0.7572, 0.2435, 0.0788], ["Ge", 0.5054, 0.4962, 0.0789], ["Ge", 0.7587, 0.7446, 0.0788], ["Ge", 0.3507, 0.1007, 0.0392], ["Ge", 0.3735, 0.6198, 0.0394], ["Ge", 0.874, 0.1095, 0.0337], ["Ge", 0.8834, 0.6167, 0.0349], ["Si", 0.1384, 0.3785, 0.0353], ["Si", 0.149, 0.8676, 0.0333], ["Si", 0.6394, 0.3774, 0.0388], ["Si", 0.6337, 0.8808, 0.0447], ["Si", 0.2783, 0.9172, 0.977], ["Si", 0.2504, 0.516, 0.9931], ["Si", 0.7124, 0.01, 0.9965], ["Si", 0.7824, 0.4715, 0.9944], ["Ge", 0.9884, 0.2628, 0.9966], ["Ge", 0.0402, 0.7195, 0.9946], ["Ge", 0.5201, 0.2151, 0.0152], ["Ge", 0.4973, 0.7682, 0.0069], ["Zr", 0.6865, 0.9195, 0.7877], ["O", 0.7273, 0.1309, 0.6609], ["Ga", 0.3987, 0.1362, 0.7386], ["O", 0.1323, 0.25, 0.8211], ["O", 0.2616, 0.2029, 0.718], ["Zr", 0.7687, 0.5133, 0.716], ["O", 0.1171, 0.2566, 0.5095], ["O", 0.299, 0.1831, 0.6326], ["O", 0.6234, 0.1245, 0.9884], ["Ga", 0.9375, 0.2877, 0.9001], ["O", 0.3396, 0.9337, 0.5892], ["Ga", 0.2369, 0.3777, 0.7177], ["Ga", 0.5533, 0.02, 0.8786], ["O", 0.8963, 0.6868, 0.5906], ["Ga", 0.3995, 0.485, 0.9115], ["Ga", 0.451, 0.5736, 0.6673], ["O", 0.8116, 0.008, 0.8166], ["Ga", 0.6926, 0.4841, 0.9083], ["Zr", 0.0881, 0.5647, 0.8591], ["O", 0.6216, 0.2741, 0.8256], ["Ga", 0.7252, 0.0803, 0.7093], ["O", 0.4106, 0.9012, 0.9948], ["Ga", 0.3812, 0.0964, 0.5933], ["O", 0.8467, 0.3783, 0.6908], ["Ga", 0.1947, 0.9557, 0.5573], ["O", 0.3305, 0.4446, 0.6709], ["O", 0.2416, 0.0541, 0.9672], ["O", 0.8295, 0.8698, 0.6655], ["O", 0.197, 0.6203, 0.5979], ["Ga", 0.145, 0.1085, 0.9304], ["O", 0.6603, 0.8124, 0.8818], ["O", 0.208, 0.3688, 0.584], ["O", 0.0409, 0.7259, 0.7961], ["Ga", 0.4593, 0.2231, 0.8271], ["O", 0.7316, 0.9347, 0.9576], ["O", 0.2031, 0.9327, 0.5035], ["O", 0.061, 0.0638, 0.5561], ["O", 0.486, 0.58, 0.8005], ["O", 0.3924, 0.8575, 0.4115], ["O", 0.57, 0.4929, 0.6929], ["O", 0.0332, 0.7646, 0.6626], ["O", 0.4634, 0.6684, 0.6266], ["Zr", 0.3898, 0.9242, 0.8018], ["O", 0.0403, 0.4835, 0.4572], ["O", 0.1039, 0.3966, 0.7488], ["O", 0.3928, 0.12, 0.7922], ["O", 0.2766, 0.1239, 0.5502], ["Ga", 0.1478, 0.7483, 0.6245], ["Zr", 0.9835, 0.9291, 0.6935], ["O", 0.6912, 0.2119, 0.4429], ["O", 0.5213, 0.2125, 0.7155], ["O", 0.2556, 0.4771, 0.8845], ["Ga", 0.8577, 0.8873, 0.4785], ["O", 0.5622, 0.9888, 0.8245], ["O", 0.8999, 0.8748, 0.8793], ["O", 0.6892, 0.5935, 0.8694], ["O", 0.0457, 0.7057, 0.5109], ["O", 0.9486, 0.148, 0.8696], ["Ga", 0.191, 0.1504, 0.6728], ["O", 0.0479, 0.3926, 0.8816], ["O", 0.9949, 0.461, 0.5462], ["Ga", 0.8861, 0.3413, 0.5637], ["Zr", 0.9524, 0.34, 0.6473], ["O", 0.6757, 0.6713, 0.739], ["O", 0.4191, 0.4127, 0.4193], ["Ga", 0.5242, 0.3706, 0.7255], ["O", 0.4035, 0.0548, 0.4585], ["Zr", 0.6904, 0.1794, 0.6082], ["Ga", 0.0445, 0.8226, 0.9044], ["O", 0.2726, 0.2681, 0.4538], ["Zr", 0.2475, 0.1159, 0.4812], ["Ga", 0.7188, 0.2659, 0.7832], ["O", 0.8865, 0.2482, 0.7855], ["O", 0.9953, 0.8796, 0.4481], ["O", 0.485, 0.934, 0.9156], ["O", 0.2152, 0.1835, 0.8876], ["O", 0.101, 0.8445, 0.5832], ["O", 0.9954, 0.4888, 0.8113], ["Ga", 0.3519, 0.4796, 0.7991], ["Zr", 0.5465, 0.695, 0.849], ["O", 0.1643, 0.7306, 0.879], ["O", 0.7856, 0.6452, 0.6744], ["O", 0.536, 0.8029, 0.7889], ["O", 0.526, 0.1619, 0.5923], ["Ga", 0.2645, 0.3503, 0.6326], ["O", 0.0209, 0.2154, 0.9453], ["O", 0.7777, 0.3394, 0.8965], ["Ga", 0.8999, 0.083, 0.776], ["O", 0.284, 0.7986, 0.7734], ["Zr", 0.1154, 0.0822, 0.8462], ["Ga", 0.5237, 0.6699, 0.7568], ["Ga", 0.1284, 0.8023, 0.4802], ["O", 0.1029, 0.9828, 0.8979], ["O", 0.7016, 0.095, 0.8882], ["O", 0.4381, 0.7184, 0.712], ["Ga", 0.6367, 0.2558, 0.8817], ["O", 0.2692, 0.7986, 0.6581], ["Ga", 0.7986, 0.2023, 0.4805], ["Ga", 0.9076, 0.0362, 0.5435], ["O", 0.6483, 0.9213, 0.7214], ["O", 0.7872, 0.1138, 0.5665], ["O", 0.1385, 0.075, 0.4366], ["O", 0.3414, 0.4644, 0.9611], ["Ga", 0.751, 0.7856, 0.7057], ["O", 0.2606, 0.8261, 0.9414], ["O", 0.8923, 0.0667, 0.7217], ["O", 0.4999, 0.9246, 0.6514], ["Ga", 0.2115, 0.3316, 0.8643], ["O", 0.1308, 0.3105, 0.6674], ["Ga", 0.3195, 0.7723, 0.8952], ["Ga", 0.025, 0.338, 0.793], ["Ga", 0.0846, 0.5619, 0.7684], ["Ga", 0.6118, 0.8475, 0.9337], ["O", 0.1776, 0.6052, 0.7248], ["Ga", 0.1247, 0.8676, 0.7876], ["O", 0.8615, 0.058, 0.4889], ["O", 0.084, 0.0388, 0.6637], ["O", 0.879, 0.3476, 0.4225], ["O", 0.0377, 0.0177, 0.7947], ["O", 0.9902, 0.7865, 0.9523], ["O", 0.8793, 0.3707, 0.9805], ["O", 0.1107, 0.8788, 0.7318], ["Ga", 0.0989, 0.5029, 0.5857], ["O", 0.7826, 0.3386, 0.6049], ["O", 0.406, 0.8185, 0.8512], ["O", 0.4345, 0.6399, 0.8929], ["O", 0.6702, 0.3914, 0.7529], ["O", 0.4863, 0.173, 0.8771], ["O", 0.7646, 0.7578, 0.8141], ["Ga", 0.4039, 0.8207, 0.6257], ["O", 0.1439, 0.6026, 0.9776], ["O", 0.2056, 0.7176, 0.4434], ["O", 0.4005, 0.9697, 0.7357], ["O", 0.6082, 0.6124, 0.4229], ["O", 0.9059, 0.5824, 0.748], ["Zr", 0.2424, 0.7599, 0.7169], ["Ga", 0.8859, 0.7218, 0.6403], ["O", 0.5613, 0.7233, 0.9629], ["Ga", 0.0273, 0.3877, 0.4982], ["O", 0.2104, 0.5514, 0.8081], ["O", 0.7295, 0.5321, 0.9563], ["O", 0.8646, 0.3154, 0.5104], ["O", 0.3584, 0.349, 0.8314], ["O", 0.8535, 0.8438, 0.7458], ["Ga", 0.8383, 0.0239, 0.8706], ["Ga", 0.4957, 0.8907, 0.7012], ["O", 0.3762, 0.4146, 0.7487], ["O", 0.5468, 0.4023, 0.9033], ["O", 0.998, 0.4892, 0.6288], ["O", 0.743, 0.8017, 0.4556], ["Ga", 0.884, 0.7159, 0.7789], ["O", 0.7004, 0.1113, 0.7614], ["O", 0.9424, 0.6455, 0.8774], ["Ga", 0.981, 0.7627, 0.5544], ["Ga", 0.8079, 0.7336, 0.8681], ["Ga", 0.1341, 0.2204, 0.5619], ["O", 0.9985, 0.2571, 0.5934], ["O", 0.2249, 0.9535, 0.8247], ["O", 0.88, 0.8777, 0.5317]]}, "structure_after_r2scan": {"lattice_angstrom": [[11.229, 0.0, 0.0], [0.0, 11.229, 0.0], [0.0, 0.0, 34.529]], "sites_fractional": [["Ge", 0.0236, 0.9908, 0.4098], ["Ge", 0.2954, 0.3096, 0.4097], ["Ge", 0.9706, 0.462, 0.4111], ["Ge", 0.2621, 0.7658, 0.4024], ["Ge", 0.4473, 0.9947, 0.4135], ["Ge", 0.7546, 0.2607, 0.3972], ["Ge", 0.5079, 0.5095, 0.3966], ["Ge", 0.6982, 0.729, 0.4108], ["Ge", 0.3649, 0.1392, 0.3681], ["Ge", 0.3667, 0.626, 0.3616], ["Ge", 0.8779, 0.1098, 0.3675], ["Ge", 0.8624, 0.6222, 0.3732], ["Si", 0.1297, 0.3827, 0.3695], ["Si", 0.1307, 0.8785, 0.3626], ["Si", 0.6299, 0.3825, 0.3588], ["Si", 0.6108, 0.8857, 0.3713], ["Si", 0.2509, 0.0067, 0.325], ["Si", 0.2435, 0.4979, 0.3246], ["Si", 0.7452, 0.9921, 0.3274], ["Si", 0.7561, 0.506, 0.3242], ["Ge", 0.0067, 0.2485, 0.3283], ["Ge", 0.9967, 0.7464, 0.328], ["Ge", 0.5007, 0.2481, 0.3249], ["Ge", 0.5007, 0.7577, 0.326], ["Ge", 0.1264, 0.1236, 0.2846], ["Ge", 0.3736, 0.3764, 0.2846], ["Ge", 0.1264, 0.6236, 0.2846], ["Ge", 0.3736, 0.8764, 0.2846], ["Ge", 0.6264, 0.1236, 0.2846], ["Ge", 0.8736, 0.3764, 0.2846], ["Ge", 0.6264, 0.6236, 0.2846], ["Ge", 0.8736, 0.8764, 0.2846], ["Ge", 0.0014, 0.9986, 0.243], ["Ge", 0.2486, 0.2514, 0.243], ["Ge", 0.0014, 0.4986, 0.243], ["Ge", 0.2486, 0.7514, 0.243], ["Ge", 0.5014, 0.9986, 0.243], ["Ge", 0.7486, 0.2514, 0.243], ["Ge", 0.5014, 0.4986, 0.243], ["Ge", 0.7486, 0.7514, 0.243], ["Ge", 0.3736, 0.1236, 0.2024], ["Ge", 0.3736, 0.6236, 0.2024], ["Ge", 0.8736, 0.1236, 0.2024], ["Ge", 0.8736, 0.6236, 0.2024], ["Si", 0.1264, 0.3764, 0.2023], ["Si", 0.1264, 0.8764, 0.2023], ["Si", 0.6264, 0.3764, 0.2023], ["Si", 0.6264, 0.8764, 0.2023], ["Si", 0.2486, 0.9986, 0.1626], ["Si", 0.2486, 0.4986, 0.1626], ["Si", 0.7486, 0.9986, 0.1626], ["Si", 0.7486, 0.4986, 0.1626], ["Ge", 0.0014, 0.2514, 0.1626], ["Ge", 0.0014, 0.7514, 0.1626], ["Ge", 0.5014, 0.2514, 0.1626], ["Ge", 0.5014, 0.7514, 0.1626], ["Ge", 0.1264, 0.1236, 0.122], ["Ge", 0.3736, 0.3764, 0.122], ["Ge", 0.1264, 0.6236, 0.122], ["Ge", 0.3736, 0.8764, 0.122], ["Ge", 0.6264, 0.1236, 0.122], ["Ge", 0.8736, 0.3764, 0.122], ["Ge", 0.6264, 0.6236, 0.122], ["Ge", 0.8736, 0.8764, 0.122], ["Ge", 0.0053, 0.9935, 0.0761], ["Ge", 0.248, 0.2535, 0.08], ["Ge", 0.0003, 0.4975, 0.0785], ["Ge", 0.2497, 0.7498, 0.0803], ["Ge", 0.4991, 0.0029, 0.0819], ["Ge", 0.7535, 0.2443, 0.0792], ["Ge", 0.5022, 0.4978, 0.0798], ["Ge", 0.7542, 0.7466, 0.0796], ["Ge", 0.3388, 0.0962, 0.0405], ["Ge", 0.3667, 0.6164, 0.0397], ["Ge", 0.8649, 0.107, 0.0338], ["Ge", 0.8698, 0.6145, 0.0353], ["Si", 0.128, 0.3757, 0.0364], ["Si", 0.1364, 0.8669, 0.0349], ["Si", 0.6289, 0.3742, 0.0394], ["Si", 0.6245, 0.8762, 0.0444], ["Si", 0.2582, 0.9161, 0.979], ["Si", 0.233, 0.5157, 0.9962], ["Si", 0.7015, 0.0074, 0.9975], ["Si", 0.7665, 0.4689, 0.996], ["Ge", 0.9733, 0.2644, 0.9985], ["Ge", 0.0245, 0.7205, 0.9977], ["Ge", 0.5092, 0.2083, 0.0197], ["Ge", 0.4844, 0.7668, 0.0068], ["Zr", 0.6433, 0.923, 0.7896], ["O", 0.6814, 0.1385, 0.6634], ["Ga", 0.3503, 0.1391, 0.7429], ["O", 0.0907, 0.2502, 0.823], ["O", 0.2182, 0.2076, 0.7201], ["Zr", 0.7282, 0.5128, 0.7155], ["O", 0.0818, 0.2631, 0.5095], ["O", 0.2593, 0.1833, 0.6349], ["O", 0.6127, 0.122, 0.9917], ["Ga", 0.9035, 0.2851, 0.9037], ["O", 0.3005, 0.9368, 0.5918], ["Ga", 0.1931, 0.3837, 0.7189], ["Ga", 0.5165, 0.0261, 0.8798], ["O", 0.8634, 0.6902, 0.5904], ["Ga", 0.366, 0.4821, 0.9128], ["Ga", 0.4081, 0.5686, 0.6662], ["O", 0.7716, 0.0073, 0.8181], ["Ga", 0.6626, 0.4862, 0.9107], ["Zr", 0.0463, 0.5616, 0.8615], ["O", 0.5814, 0.2772, 0.8258], ["Ga", 0.6842, 0.0782, 0.7105], ["O", 0.3929, 0.8955, 0.9946], ["Ga", 0.3422, 0.0996, 0.5945], ["O", 0.8038, 0.3797, 0.6894], ["Ga", 0.1585, 0.9569, 0.5578], ["O", 0.289, 0.4445, 0.6715], ["O", 0.2217, 0.0528, 0.9675], ["O", 0.7847, 0.8714, 0.6656], ["O", 0.1626, 0.6157, 0.6045], ["Ga", 0.1209, 0.1061, 0.932], ["O", 0.6248, 0.8187, 0.8809], ["O", 0.1701, 0.3697, 0.5849], ["O", 0.9985, 0.7237, 0.7957], ["Ga", 0.4199, 0.2246, 0.8287], ["O", 0.7149, 0.9398, 0.9564], ["O", 0.1772, 0.9335, 0.5052], ["O", 0.0262, 0.0644, 0.5587], ["O", 0.4443, 0.5828, 0.8027], ["O", 0.3919, 0.8472, 0.4155], ["O", 0.5261, 0.492, 0.6928], ["O", 0.9892, 0.7647, 0.6634], ["O", 0.4237, 0.674, 0.629], ["Zr", 0.346, 0.9235, 0.8046], ["O", 0.0179, 0.4935, 0.4583], ["O", 0.0616, 0.3952, 0.7509], ["O", 0.3414, 0.1201, 0.7966], ["O", 0.2424, 0.127, 0.5515], ["Ga", 0.1069, 0.7495, 0.6262], ["Zr", 0.9409, 0.9254, 0.6948], ["O", 0.6784, 0.2058, 0.439], ["O", 0.476, 0.2155, 0.722], ["O", 0.2193, 0.4741, 0.887], ["Ga", 0.8382, 0.8957, 0.4767], ["O", 0.5197, 0.9945, 0.8254], ["O", 0.8655, 0.8739, 0.8808], ["O", 0.6504, 0.5972, 0.8719], ["O", 0.0304, 0.7054, 0.5127], ["O", 0.9116, 0.1461, 0.872], ["Ga", 0.1493, 0.1532, 0.6747], ["O", 0.0112, 0.3909, 0.8838], ["O", 0.9611, 0.47, 0.5467], ["Ga", 0.8509, 0.3506, 0.5626], ["Zr", 0.9116, 0.3413, 0.6458], ["O", 0.6333, 0.6711, 0.7396], ["O", 0.4161, 0.4069, 0.4226], ["Ga", 0.4809, 0.3745, 0.7272], ["O", 0.3879, 0.0486, 0.459], ["Zr", 0.6535, 0.177, 0.6089], ["Ga", 0.0096, 0.8258, 0.9074], ["O", 0.2612, 0.2693, 0.4571], ["Zr", 0.2356, 0.1119, 0.48], ["Ga", 0.6767, 0.2668, 0.7831], ["O", 0.8442, 0.2475, 0.7869], ["O", 0.9795, 0.8853, 0.4486], ["O", 0.4598, 0.9445, 0.9192], ["O", 0.1822, 0.1807, 0.8875], ["O", 0.067, 0.8434, 0.5843], ["O", 0.9533, 0.4866, 0.8133], ["Ga", 0.3107, 0.4825, 0.8008], ["Zr", 0.5079, 0.6969, 0.8517], ["O", 0.123, 0.7271, 0.8816], ["O", 0.7437, 0.6466, 0.6743], ["O", 0.4962, 0.8038, 0.7922], ["O", 0.4871, 0.1641, 0.5942], ["Ga", 0.2221, 0.3492, 0.6335], ["O", 0.9978, 0.2134, 0.9466], ["O", 0.7448, 0.3399, 0.898], ["Ga", 0.8594, 0.0828, 0.7772], ["O", 0.2432, 0.7981, 0.7749], ["Zr", 0.0755, 0.0819, 0.848], ["Ga", 0.4835, 0.6731, 0.7594], ["Ga", 0.1071, 0.8028, 0.4799], ["O", 0.0694, 0.9828, 0.8998], ["O", 0.6657, 0.0998, 0.8878], ["O", 0.3964, 0.725, 0.7157], ["Ga", 0.6018, 0.2611, 0.8821], ["O", 0.2273, 0.8003, 0.6607], ["Ga", 0.7893, 0.2108, 0.4754], ["Ga", 0.8733, 0.0348, 0.5447], ["O", 0.6067, 0.9206, 0.7236], ["O", 0.7519, 0.0913, 0.5731], ["O", 0.1261, 0.0758, 0.4366], ["O", 0.3183, 0.4619, 0.9627], ["Ga", 0.7071, 0.7856, 0.7057], ["O", 0.2327, 0.8252, 0.9434], ["O", 0.8496, 0.0639, 0.7233], ["O", 0.4563, 0.9273, 0.655], ["Ga", 0.174, 0.3306, 0.8657], ["O", 0.0888, 0.3128, 0.6685], ["Ga", 0.278, 0.7665, 0.897], ["Ga", 0.9828, 0.3364, 0.7949], ["Ga", 0.0428, 0.5604, 0.7705], ["Ga", 0.5879, 0.857, 0.9345], ["O", 0.1398, 0.599, 0.7269], ["Ga", 0.0824, 0.8661, 0.7884], ["O", 0.8365, 0.064, 0.4907], ["O", 0.0419, 0.0409, 0.6678], ["O", 0.8701, 0.338, 0.425], ["O", 0.9967, 0.0172, 0.796], ["O", 0.9651, 0.7839, 0.9553], ["O", 0.8651, 0.3707, 0.9807], ["O", 0.07, 0.8748, 0.7328], ["Ga", 0.0641, 0.5057, 0.5865], ["O", 0.7457, 0.3364, 0.6035], ["O", 0.3672, 0.823, 0.8548], ["O", 0.3953, 0.6381, 0.8938], ["O", 0.6298, 0.3942, 0.7532], ["O", 0.45, 0.1788, 0.8787], ["O", 0.7278, 0.7601, 0.814], ["Ga", 0.3617, 0.8255, 0.628], ["O", 0.1293, 0.6055, 0.9808], ["O", 0.1927, 0.7203, 0.4451], ["O", 0.3601, 0.9737, 0.7396], ["O", 0.6004, 0.6085, 0.4248], ["O", 0.8632, 0.578, 0.7487], ["Zr", 0.2019, 0.7556, 0.7186], ["Ga", 0.8419, 0.7254, 0.6396], ["O", 0.5447, 0.7262, 0.9614], ["Ga", 0.9973, 0.3968, 0.4984], ["O", 0.1684, 0.5513, 0.8105], ["O", 0.7088, 0.5286, 0.9582], ["O", 0.8342, 0.3214, 0.5102], ["O", 0.3192, 0.3509, 0.8322], ["O", 0.8172, 0.8391, 0.7439], ["Ga", 0.8009, 0.0226, 0.8724], ["Ga", 0.451, 0.8925, 0.7046], ["O", 0.333, 0.4213, 0.7498], ["O", 0.5163, 0.4049, 0.9043], ["O", 0.9569, 0.491, 0.6285], ["O", 0.7296, 0.801, 0.4552], ["Ga", 0.8417, 0.7143, 0.7781], ["O", 0.6599, 0.1106, 0.7628], ["O", 0.8997, 0.6404, 0.878], ["Ga", 0.95, 0.7617, 0.5532], ["Ga", 0.7709, 0.735, 0.8679], ["Ga", 0.0969, 0.2213, 0.5604], ["O", 0.9602, 0.2615, 0.5923], ["O", 0.1796, 0.9469, 0.8266], ["O", 0.8544, 0.8771, 0.5302]]}, "definitions": "The barrier for holes is the channel's valence edge less the insulator's, and that for electrons is the insulator's conduction edge less the channel's. By our own rule, the glass's valence edge passes over one filled level for every 20 anions, which in oxides usually puts it 0.2 to 0.7 eV under the highest, and with nitrogen can put it further. Its conduction edge passes over up to as many empty levels that are spread over fewer than ten atoms.", "run_times": ["r²SCAN and HSE06 on the channel's crystal in our DFT code (8 atoms): 227 s on 16 vCPUs (AMD EPYC).", "melt, quench and vibrations of the glass with PET-MAD, 6 runs (117 atoms): 2,547 to 2,969 s each on 4 vCPUs (AMD EPYC).", "r²SCAN relaxation of the glass in our DFT code, 6 runs (117 atoms): 190 to 483 s each on 16 vCPUs (AMD EPYC, Intel Xeon).", "levels of the glass in our DFT code, once with HSE06 and twice with dielectric-dependent PBE0, 6 runs (117 atoms): 322 to 690 s each on 16 vCPUs (AMD EPYC, Intel Xeon).", "melt and quench of the insulator on the channel with PET-MAD, 10 runs (247 atoms): 619 to 1,587 s each on 16 vCPUs (AMD EPYC, Intel Xeon).", "r²SCAN relaxation of the stack in our DFT code, 10 runs (247 atoms): 268 to 1,060 s each on 16 vCPUs (Intel Xeon)."]}